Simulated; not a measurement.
{"formula": "Sr3Au2In7", "space_group": "R-3m", "property": "relaxed structure and formation energy", "method": {"name": "r²SCAN", "program": "dft", "known_error": "On alloys and other crystals with few anions or none in our tests, it missed measured formation enthalpies by 0.05 eV per atom and volumes by 1.5% on average. Its competing phases and elements may have used any of our builds. Put on one zero, their energies agreed within 0.13 meV per atom in nine of ten, but about one magnetic run in fifty ended in another state."}, "notes": ["A learned potential took the relaxation's first steps, and DFT finished it. No distortion of lower symmetry was looked for, except any that an order of spins or orbitals brings, so the crystal may be unstable against one.", "The values with spin–orbit coupling rest on a further run, with no atom moved. All the others leave it out.", "The hull is built from a list of measured and predicted phases of these elements, in the same method. Most of those were relaxed by a learned potential and then loosely by DFT, which in a few left the potential's cell as it was.", "In our tests the cohesive energies of 22 transition metals missed by 0.4 eV per atom on average, and a compound carries its elements' errors in proportion.", "The states at the Fermi level are averaged over about 0.1 eV.", "A label such as Sr1 counts that element's sites, in the structure's order.", "The formation energy is relative to fcc Sr (ferromagnetic in r²SCAN, unlike the real metal; the moments lower that metal by about 8 meV per Sr atom), fcc Au and tetragonal In.", "Our list of phases has no other structure of this formula, so none was compared."], "structure": {"cell": {"a": 6.223, "c": 28.682}, "sites": [["Sr", "3a", 0, 0, 0], ["Sr", "6c", 0, 0, 0.1424], ["Au", "6c", 0, 0, 0.3365], ["In", "3b", 0, 0, 0.5], ["In", "18h", 0.1624, 0.8376, 0.2551]], "relaxed_in": "r²SCAN", "before_relaxation": {"source": "a calculated one from the Alexandria database", "space_group": "R-3m", "cell": {"a": 6.255, "c": 29.105}, "sites": [["Sr", "3a", 0, 0, 0], ["Sr", "6c", 0, 0, 0.142], ["Au", "6c", 0, 0, 0.3361], ["In", "3b", 0, 0, 0.5], ["In", "18h", 0.1627, 0.8373, 0.2546]]}}, "values": {"formation_energy_eV_per_atom": -0.513, "energy_above_hull_meV_per_atom": 92, "cohesive_energy_eV_per_atom": 2.93, "band_gap_eV": 0.0, "states_at_fermi_level_per_eV_per_atom": 0.41, "unenhanced_sommerfeld_coefficient_mJ_per_K2_per_mol_of_atoms": 0.97, "density_g_per_cm3": 7.56, "volume_Å3_per_atom": 26.72, "magnetic_order": "none", "formation_energy_with_spin_orbit_eV_per_atom": -0.516, "band_gap_with_spin_orbit_eV": 0.0, "states_at_fermi_level_with_spin_orbit_per_eV_per_atom": 0.41, "dimensions_of_bonding": 3, "is_polar": false, "nearest_neighbours_Å": {"Au–In": 2.83, "In–In": 3.03, "Sr–Au": 3.59, "Sr–In": 3.62}, "neighbours": {"Sr1": "6 Au at 3.59 Å, 12 In at 3.84 Å and 2 Sr at 4.08 Å", "Sr2": "12 In (6 at 3.62, 3 at 3.66 and 3 at 3.68 Å) and 4 Sr (3 at 3.85 and 1 at 4.08 Å)", "Au": "6 In (3 at 2.83 and 3 at 2.92 Å), 3 Sr at 3.59 Å and 3 Au at 3.60 Å", "In1": "6 In at 3.14 Å and 6 Sr at 3.66 Å [icosahedron]", "In2": "2 Au at 2.83 and 2.92 Å, 5 In (2 at 3.03, 1 at 3.14 and 2 at 3.19 Å) and 5 Sr (2 at 3.62, 1 at 3.68 and 2 at 3.84 Å) [icosahedron]"}, "lowest_mixture_of_other_formulas": [{"formula": "SrAuIn3", "space_group": "I4mm", "share_of_atoms": 0.417, "formation_energy_eV_per_atom": -0.565, "structure_is_from": "the Materials Project"}, {"formula": "SrIn2", "space_group": "P6_3/mmc", "share_of_atoms": 0.333, "formation_energy_eV_per_atom": -0.621, "structure_is_from": "the Materials Project"}, {"formula": "Sr2Au3In4", "space_group": "P-62m", "share_of_atoms": 0.25, "formation_energy_eV_per_atom": -0.649, "structure_is_from": "the Materials Project"}], "energy_above_that_mixture_meV_per_atom": 92}, "notes_on_the_results": {"notes": ["No moments survive from a start with parallel spins."]}, "run_times": {"relaxation_and_ground_state": ["The learned potential PET-MAD, first guess at the structure, which DFT may not use (12 atoms): 15 s on 4 vCPUs (AMD EPYC).", "r²SCAN single point, 4 runs (12 atoms): from 12 s (108 k-points, light settings) to 23 s (320 k-points) on 4 vCPUs, summing to 70 s.", "r²SCAN relaxation, 2 runs (12 atoms, 5 steps): 10 s (196 k-points) and 15 s (320 k-points) on 16 vCPUs (AMD EPYC).", "r²SCAN single point with band energies (12 atoms, 196 k-points, bands at 98 k-points): 15 s on 16 vCPUs (AMD EPYC).", "r²SCAN single point with density of states (12 atoms, 64 k-points, 512-point k-mesh for the density of states): 7 s on 16 vCPUs (AMD EPYC).", "r²SCAN+SOC single point with density of states (12 atoms, 64 k-points, 512-point k-mesh for the density of states): 26 s on 16 vCPUs (AMD EPYC).", "Together these used 25 vCPU-minutes."]}}